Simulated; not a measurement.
{"formula": "K2BaSb2O7", "space_group": "I4/mmm", "property": "spin–orbit splittings at the band edges", "method": {"name": "r²SCAN with spin–orbit coupling", "program": "dft", "known_error": "In our tests on 11 semiconductors with no atom heavier than tellurium, r²SCAN's split-off energies were typically 5% under the measured ones (in Carrier and Wei, arXiv:cond-mat/0403409), while its gaps are usually too narrow, and its spin splittings have had only one test against measurement (Sakano et al., arXiv:1205.3005)."}, "notes": ["The bands, and so the gap, were made self-consistent with spin–orbit coupling, with no atom moved.", "The crystal has an inversion, which with time reversal keeps every level twofold, so no band's spins are split.", "Coordinates of k are in the reciprocal axes of the conventional cell."], "structure": {"cell": {"a": 4.027, "c": 21.717}, "sites": [["K", "4e", 0, 0, 0.1942], ["Ba", "2a", 0, 0, 0], ["Sb", "4e", 0, 0, 0.4028], ["O", "2b", 0, 0, 0.5], ["O", "4e", 0, 0, 0.3163], ["O", "8g", 0, 0.5, 0.0882]], "relaxed_in": "r²SCAN", "starting_structure": "a calculated one, made by putting other elements into a structure from the Materials Project or the Crystallography Open Database and relaxing it with the learned potential PET-OMat"}, "values": {"r²SCAN_gap_without_the_coupling_eV": 0.83, "r²SCAN_gap_with_the_coupling_eV": 0.83, "valence_top_at": "near k = (0.5, 0.5, 0.02)", "conduction_bottom_at": "Γ", "valence_spin_splitting_meV": 0, "valence_spin_splitting_coefficient_α_eV_Å": 0, "conduction_spin_splitting_meV": 0, "conduction_spin_splitting_coefficient_α_eV_Å": 0}, "ground_state": {"method": "r²SCAN", "program": "dft", "energy_above_hull_meV_per_atom": 44, "magnetic_order": "none"}, "notes_on_the_results": {"notes": ["Without the coupling, neither edge is a threefold level that lies clear of the other bands, so no split-off energy is given.", "The remaining notes are on the crystal's structure and ground state.", "At its size, the gap in r²SCAN is typically 20 to 40% too narrow, by our tests, and can be under half the real one."]}, "run_times": {"this_property": ["r²SCAN+SOC single point with band energies (12 atoms, 100 k-points, with a search for the band edges over many further k-points): 5 s on 16 vCPUs (AMD EPYC)."]}}